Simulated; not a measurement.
{"material": "NbC on Si(110)", "family": "metallic compounds on silicon and germanium", "design": {"semiconductor": "Si", "face": "(110)", "contact": "NbC"}, "name": "NbC on Si(110)", "semiconductor": "Si", "semiconductor_face": "(110)", "contact": "NbC", "contact_structure": "rock salt", "contact_space_group": "Fm-3m", "spin": "none, so any magnetic order is left out", "terminating_element": null, "segregated_element": null, "method": "Periodic cells of alternating semiconductor and contact, each with two interfaces and its own orientation of the contact, which takes the strain. The learned potential PET-MAD chose each cell's endings and arrangement. Our DFT code then relaxed all but the semiconductor's middle in r²SCAN (PAW, 480 eV). A barrier joins r²SCAN's Fermi level to the bulk's HSE06 band edges through the electrostatic potential in that middle, with spin–orbit coupling in the valence edge. It and the interface energy are means of the cell's two interfaces. The interface energy is against the bulk semiconductor and the strained contact, whose strain energy is the learned potential's, at the chemical potentials given, which are in the middle of any range that is left free, and against the pure element for any added atoms. That with no reservoir has each cell at the potentials that favour it least, of those that the two crystals allow. A relaxation has settled once its forces are under 0.12 eV/Å and the next step promises under 0.03 eV, or once they are under 0.35 eV/Å and two steps have gained under 0.03 eV.", "check_against_measurements": {"summary": "This method failed its comparison with measurements on such contacts. Against published barriers of 12 compound contacts on Si and Ge, half of them sputtered nitrides and most with one reading, it was 0.30 eV off (root mean square). The difference between two contacts was 0.36 eV off, which is worse than the 0.26 eV of predicting none, and had the right sign in only 7 of 18 pairs that differ by 0.2 eV or more. Three of the nitrides, including the worst miss, had an amorphous layer at the interface, which the calculation lacks, but it fails without them too. SiGe and interface energies are unchecked. So these values are this method's, and aren't known to be a real contact's.", "properties": {}}, "notes": ["every interface is clean and at 0 K; the search lets the outer 3 to 4 Å of each crystal mix, which for a reactive metal can take up most or all of the contact, as that may be only 11 Å thick", "the search is short and can miss the lowest arrangement, and the barriers have no image lowering or band bending", "the k-mesh is shifted to leave out the zone's centre, so states at a band's very edge aren't sampled; a negative barrier means that the Fermi level lies in the band, and its size is rough", "VASP supplied the band edges' small steps from the k-mesh to the true extrema, and the spin–orbit shift"], "electron_barrier_eV": 0.38, "hole_barrier_eV": 0.74, "hse06_band_gap_eV": 1.12, "interface_energy_J_per_m2": 0.73, "interface_energy_with_no_reservoir_J_per_m2": 1.56, "values_are": "means over the cells", "cells_without_a_result": 0, "barrier_standard_error_eV": 0.08, "barrier_standard_error_is": "from the 0.14 eV by which such a contact's cells usually scatter", "chemical_potentials_against_the_elements_eV": {"Si": 0.0, "Nb": -0.69, "C": -0.69}, "cells": [{"contact_face": "(111)", "contact_strains_percent": [1.1, -0.9], "area_angstrom2": 104.6, "formula": "C60Nb74Si131", "electron_barrier_eV": 0.37, "hole_barrier_eV": 0.75, "interface_energy_J_per_m2": 0.72, "k_mesh": [4, 2, 1], "largest_force_eV_per_angstrom": 0.067, "relaxation_settled": true, "thickest_mixed_layer_angstrom": 0.2, "contact_atoms": 134, "contact_atoms_over_3.6_angstrom_from_the_semiconductors": 94, "structure_from_the_learned_potential": {"lattice_angstrom": [[-7.693, 5.44, 0.0], [-3.846, -10.879, 0.0], [0.764, -7.176, 40.409]], "species": ["Nb", "Nb", "Nb", "Nb", "Nb", "Nb", "Nb", "Nb", "Nb", "Nb", "Nb", "Nb", "C", "C", "C", "C", "C", "C", "C", "C", "C", "C", "C", "C", "Nb", "Nb", "Nb", "Nb", "Nb", "Nb", "Nb", "Nb", "Nb", "Nb", "Nb", "Nb", "Si", "Si", "Si", "Si", "Si", "Si", "Si", "Si", "Si", "Si", "Nb", "Si", "Si", "Si", "Si", "Si", "Si", "Si", "Si", "Si", "Si", "Si", "Si", "Si", "Si", "Si", "Si", "Si", "Si", "Si", "Si", "Si", "Si", "Si", "Si", "Si", "Si", "Si", "Si", "Si", "Si", "Si", "Si", "Si", "Si", "Si", "Si", "Si", "Si", "Si", "Si", "Si", "Si", "Si", "Si", "Si", "Si", "Si", "Si", "Si", "Si", "Si", "Si", "Si", "Si", "Si", "Si", "Si", "Si", "Si", "Si", "Si", "Si", "Si", "Si", "Si", "Si", "Si", "Si", "Si", "Si", "Si", "Si", "Si", "Si", "Si", "Si", "Si", "Si", "Si", "Si", "Si", "Si", "Si", "Si", "Si", "Si", "Si", "Si", "Si", "Si", "Si", "Si", "Si", "Si", "Si", "Si", "Si", "Si", "Si", "Si", "Si", "Si", "Si", "Si", "Si", "Si", "Si", "Si", "Si", "Si", "Nb", "Si", "Si", "Si", "Si", "Si", "Si", "Si", "Si", "Si", "Si", "Si", "Nb", "Nb", "Nb", "Nb", "Nb", "Nb", "Nb", "Nb", "Nb", "Nb", "Nb", "Nb", "C", "C", "C", "C", "C", "C", "C", "C", "C", "C", "C", "C", "Nb", "Nb", "Nb", "Nb", "Nb", "Nb", "Nb", "Nb", "Nb", "Nb", "Nb", "Nb", "C", "C", "C", "C", "C", "C", "C", "C", "C", "C", "C", "C", "Nb", "Nb", "Nb", "Nb", "Nb", "Nb", "Nb", "Nb", "Nb", "Nb", "Nb", "Nb", "C", "C", "C", "C", "C", "C", "C", "C", "C", "C", "C", "C", "Nb", "Nb", "Nb", "Nb", "Nb", "Nb", "Nb", "Nb", "Nb", "Nb", "Nb", "Nb", "C", "C", "C", "C", "C", "C", "C", "C", "C", "C", "C", "C"], "cartesian_positions_angstrom": [[-2.492, -0.245, -16.293], [-8.255, -2.976, -16.276], [-3.474, -9.743, -16.283], [-6.091, -7.925, -16.285], [-5.115, 1.583, -16.275], [-7.656, 3.36, -16.258], [-5.437, -1.595, -16.248], [-3.156, -6.53, -16.245], [-7.997, 0.235, -16.227], [-2.85, -3.41, -16.222], [-8.616, -6.169, -16.224], [-5.712, -4.808, -16.2], [-3.6, -1.717, -15.0], [-3.276, 1.416, -15.011], [-4.268, -8.065, -15.003], [-0.666, -0.377, -14.98], [-6.452, -3.141, -14.955], [-9.339, -4.493, -14.97], [-9.025, -1.281, -14.947], [-5.861, 3.218, -14.941], [-8.731, 1.896, -14.911], [-6.77, -6.308, -14.906], [-6.187, 0.064, -14.895], [-3.93, -4.924, -14.857], [-4.311, -0.084, -13.872], [-10.102, -2.841, -13.864], [-5.293, -9.574, -13.854], [-6.897, 1.754, -13.78], [-10.457, -5.963, -13.789], [-7.263, -1.505, -13.781], [-1.77, -1.844, -13.774], [-4.648, -3.187, -13.743], [-7.841, -7.83, -13.753], [-7.532, -4.638, -13.737], [-4.937, -6.505, -13.691], [-2.113, -5.046, -13.684], [-6.036, -8.22, -11.75], [-3.79, -1.399, -11.743], [-6.186, -3.521, -11.733], [-8.629, -3.054, -11.708], [-2.239, -3.199, -11.646], [-5.723, 2.779, -11.638], [-7.793, 4.057, -11.648], [-8.369, -0.629, -11.63], [-7.647, -6.385, -11.62], [-3.126, -6.574, -11.615], [-3.644, -9.196, -11.54], [-3.847, -0.049, -9.752], [-5.712, 1.422, -9.688], [-1.945, 1.388, -9.694], [-0.039, -0.089, -9.642], [-9.518, -4.076, -9.63], [-3.774, -5.469, -9.592], [-7.71, 0.178, -9.562], [-5.771, -4.203, -9.555], [-7.689, -5.528, -9.465], [-1.968, -3.99, -9.467], [-7.682, -1.336, -7.743], [-3.87, -1.292, -7.725], [-5.76, -2.7, -7.732], [-5.758, 2.681, -7.691], [-5.753, -8.202, -7.702], [-9.593, -2.711, -7.707], [-3.838, -6.833, -7.696], [-7.661, 4.088, -7.664], [-1.952, -2.614, -7.624], [-7.685, -6.884, -7.603], [-5.757, -4.063, -5.79], [-5.79, 1.351, -5.756], [-1.927, -4.074, -5.77], [-5.764, -9.533, -5.768], [-9.588, -4.066, -5.777], [-3.862, 0.014, -5.769], [-7.675, -5.433, -5.755], [0.026, 0.023, -5.756], [-3.848, -5.447, -5.782], [-7.701, -0.011, -5.781], [-3.846, -1.36, -3.846], [-7.693, -6.8, -3.846], [-7.693, 4.08, -3.846], [-3.846, -6.8, -3.846], [-7.693, -1.36, -3.846], [-5.77, -8.159, -3.846], [-5.77, -2.72, -3.846], [-9.616, -2.72, -3.846], [-1.923, -2.72, -3.846], [-5.77, 2.72, -3.846], [-5.77, -9.519, -1.923], [-5.77, -4.08, -1.923], [-9.616, -4.08, -1.923], [-1.923, -4.08, -1.923], [-5.77, 1.36, -1.923], [-3.846, -5.44, -1.923], [-3.846, 0.0, -1.923], [-7.693, 0.0, -1.923], [0.0, 0.0, -1.923], [-7.693, -5.44, -1.923], [-3.846, -6.8, 0.0], [-3.846, -1.36, 0.0], [-7.693, -1.36, 0.0], [-7.693, 4.08, 0.0], [-7.693, -6.8, 0.0], [-1.923, -2.72, 0.0], [-5.77, -8.159, 0.0], [-5.77, 2.72, 0.0], [-9.616, -2.72, 0.0], [-5.77, -2.72, 0.0], [-1.923, -4.08, 1.923], [-5.77, -9.519, 1.923], [-5.77, 1.36, 1.923], [-9.616, -4.08, 1.923], [-5.77, -4.08, 1.923], [0.0, 0.0, 1.923], [-3.846, -5.44, 1.923], [-7.693, -5.44, 1.923], [-7.693, 0.0, 1.923], [-3.846, 0.0, 1.923], [-7.693, 4.08, 3.846], [-3.846, -6.8, 3.846], [-7.693, -6.8, 3.846], [-7.693, -1.36, 3.846], [-3.846, -1.36, 3.846], [-9.616, -2.72, 3.846], [-1.923, -2.72, 3.846], [-5.77, -2.72, 3.846], [-5.77, 2.72, 3.846], [-5.77, -8.159, 3.846], [-9.639, -4.099, 5.758], [-1.914, -4.052, 5.798], [-5.753, -4.086, 5.772], [-5.774, 1.346, 5.767], [-5.781, -9.53, 5.756], [-7.699, -0.006, 5.764], [-0.022, -0.014, 5.774], [-3.857, -0.028, 5.801], [-7.697, -5.424, 5.761], [-3.821, -5.422, 5.76], [-5.749, -8.068, 7.593], [-7.664, -1.447, 7.631], [-7.729, -6.824, 7.641], [-5.806, 2.728, 7.667], [-9.635, -2.718, 7.665], [-7.713, 4.086, 7.713], [-3.837, -6.738, 7.703], [-5.755, -2.784, 7.732], [-3.856, -1.371, 7.765], [-1.933, -2.729, 7.774], [-5.728, -9.403, 9.465], [-7.659, -0.061, 9.473], [-3.825, 0.19, 9.539], [-5.836, 1.411, 9.594], [-3.882, -10.843, 9.623], [-9.535, -4.003, 9.623], [-1.918, -4.198, 9.637], [-7.723, -5.598, 9.631], [-5.878, -4.151, 9.67], [-3.903, -5.482, 9.712], [-9.746, -5.691, 11.561], [-5.737, -8.548, 11.628], [-9.454, -2.661, 11.638], [-7.482, -0.89, 11.638], [-3.806, -6.845, 11.65], [-8.762, 2.06, 11.662], [-6.28, 2.528, 11.652], [-6.146, -2.954, 11.691], [-3.259, -0.492, 11.688], [-0.84, -0.992, 11.706], [-7.38, -6.784, 11.745], [-3.816, -2.778, 11.855], [-7.357, 0.983, 13.703], [-4.518, 2.419, 13.726], [-1.924, 0.566, 13.748], [-5.474, -7.115, 13.763], [-4.772, -0.866, 13.796], [-7.702, -2.221, 13.806], [-2.568, -5.852, 13.808], [-10.544, -3.56, 13.823], [-8.002, -5.372, 13.851], [-5.088, -3.934, 13.871], [-2.227, -2.626, 13.881], [-7.062, 4.183, 13.888], [-5.531, 0.848, 14.894], [-6.524, -8.644, 14.929], [-8.428, -0.525, 14.945], [-3.605, -7.301, 14.97], [-3.256, -4.18, 14.996], [-3.003, -0.937, 14.991], [-3.97, -10.474, 14.998], [-8.792, -3.701, 15.005], [-9.034, -6.883, 15.011], [-6.182, -5.48, 15.008], [-5.854, -2.336, 15.011], [-8.078, 2.628, 15.013], [-6.61, -0.663, 16.245], [-3.724, 0.745, 16.238], [-4.691, -8.788, 16.248], [-9.124, 1.126, 16.274], [-6.271, 2.456, 16.286], [-4.364, -5.656, 16.29], [-6.951, -3.828, 16.306], [-9.828, -5.22, 16.301], [-9.484, -2.0, 16.295], [-7.209, -7.025, 16.311], [-1.192, -1.101, 16.315], [-4.03, -2.486, 16.316], [-5.413, -7.156, 17.634], [-7.998, -5.346, 17.62], [-4.457, 2.37, 17.625], [-4.772, -0.794, 17.594], [-5.105, -3.98, 17.618], [-10.559, -3.525, 17.601], [-7.031, 4.155, 17.612], [-7.334, 0.992, 17.625], [-7.666, -2.148, 17.612], [-1.912, 0.567, 17.595], [-2.212, -2.638, 17.622], [-2.54, -5.794, 17.631], [-9.058, -6.838, 18.934], [-3.931, -10.472, 18.911], [-8.092, 2.68, 18.924], [-8.4, -0.495, 18.93], [-8.733, -3.663, 18.922], [-6.484, -8.672, 18.924], [-2.956, -0.949, 18.929], [-3.28, -4.119, 18.935], [-3.607, -7.306, 18.932], [-5.516, 0.861, 18.921], [-5.849, -2.3, 18.916], [-6.169, -5.475, 18.92], [-7.226, -6.988, 20.213], [-9.802, -5.167, 20.212], [-6.265, 2.537, 20.222], [-6.574, -0.644, 20.231], [-6.91, -3.811, 20.212], [-4.66, -8.814, 20.227], [-1.134, -1.088, 20.223], [-9.15, 1.172, 20.23], [-9.471, -2.006, 20.226], [-3.699, 0.714, 20.231], [-4.027, -2.442, 20.22], [-4.346, -5.63, 20.221], [-7.009, 4.217, 21.529], [-1.88, 0.582, 21.525], [-2.201, -2.578, 21.518], [-2.518, -5.774, 21.511], [-10.534, -3.506, 21.524], [-4.442, 2.392, 21.517], [-4.756, -0.774, 21.531], [-5.085, -3.945, 21.511], [-5.406, -7.135, 21.509], [-7.317, 1.037, 21.508], [-7.645, -2.143, 21.51], [-7.98, -5.313, 21.512], [-9.031, -6.807, 22.83], [-3.912, -10.452, 22.853], [-8.06, 2.701, 22.824], [-8.381, -0.463, 22.809], [-8.712, -3.667, 22.826], [-6.477, -8.618, 22.829], [-2.926, -0.947, 22.851], [-3.279, -4.107, 22.806], [-3.585, -7.279, 22.826], [-5.497, 0.91, 22.833], [-5.823, -2.295, 22.836], [-6.157, -5.468, 22.81]]}, "structure_relaxed_in_r2scan": {"lattice_angstrom": [[-7.693, 5.44, 0.0], [-3.846, -10.879, 0.0], [0.75, -7.204, 40.384]], "species": ["Nb", "Nb", "Nb", "Nb", "Nb", "Nb", "Nb", "Nb", "Nb", "Nb", "Nb", "Nb", "C", "C", "C", "C", "C", "C", "C", "C", "C", "C", "C", "C", "Nb", "Nb", "Nb", "Nb", "Nb", "Nb", "Nb", "Nb", "Nb", "Nb", "Nb", "Nb", "Si", "Si", "Si", "Si", "Si", "Si", "Si", "Si", "Si", "Si", "Nb", "Si", "Si", "Si", "Si", "Si", "Si", "Si", "Si", "Si", "Si", "Si", "Si", "Si", "Si", "Si", "Si", "Si", "Si", "Si", "Si", "Si", "Si", "Si", "Si", "Si", "Si", "Si", "Si", "Si", "Si", "Si", "Si", "Si", "Si", "Si", "Si", "Si", "Si", "Si", "Si", "Si", "Si", "Si", "Si", "Si", "Si", "Si", "Si", "Si", "Si", "Si", "Si", "Si", "Si", "Si", "Si", "Si", "Si", "Si", "Si", "Si", "Si", "Si", "Si", "Si", "Si", "Si", "Si", "Si", "Si", "Si", "Si", "Si", "Si", "Si", "Si", "Si", "Si", "Si", "Si", "Si", "Si", "Si", "Si", "Si", "Si", "Si", "Si", "Si", "Si", "Si", "Si", "Si", "Si", "Si", "Si", "Si", "Si", "Si", "Si", "Si", "Si", "Si", "Si", "Si", "Si", "Si", "Si", "Si", "Si", "Nb", "Si", "Si", "Si", "Si", "Si", "Si", "Si", "Si", "Si", "Si", "Si", "Nb", "Nb", "Nb", "Nb", "Nb", "Nb", "Nb", "Nb", "Nb", "Nb", "Nb", "Nb", "C", "C", "C", "C", "C", "C", "C", "C", "C", "C", "C", "C", "Nb", "Nb", "Nb", "Nb", "Nb", "Nb", "Nb", "Nb", "Nb", "Nb", "Nb", "Nb", "C", "C", "C", "C", "C", "C", "C", "C", "C", "C", "C", "C", "Nb", "Nb", "Nb", "Nb", "Nb", "Nb", "Nb", "Nb", "Nb", "Nb", "Nb", "Nb", "C", "C", "C", "C", "C", "C", "C", "C", "C", "C", "C", "C", "Nb", "Nb", "Nb", "Nb", "Nb", "Nb", "Nb", "Nb", "Nb", "Nb", "Nb", "Nb", "C", "C", "C", "C", "C", "C", "C", "C", "C", "C", "C", "C"], "cartesian_positions_angstrom": [[-2.511, -0.237, -16.293], [-8.256, -2.975, -16.29], [-3.47, -9.752, -16.279], [-6.049, -7.939, -16.297], [-5.107, 1.572, -16.276], [-7.651, 3.382, -16.291], [-5.402, -1.579, -16.264], [-3.147, -6.575, -16.245], [-7.976, 0.223, -16.232], [-2.844, -3.411, -16.226], [-8.617, -6.146, -16.247], [-5.714, -4.784, -16.202], [-3.59, -1.71, -14.99], [-3.266, 1.422, -15.01], [-4.242, -8.091, -15.0], [-0.679, -0.398, -15.001], [-6.442, -3.139, -14.965], [-9.34, -4.467, -14.992], [-9.002, -1.3, -14.962], [-5.85, 3.224, -14.983], [-8.71, 1.888, -14.954], [-6.772, -6.301, -14.936], [-6.172, 0.049, -14.918], [-3.92, -4.941, -14.883], [-4.308, -0.067, -13.856], [-10.085, -2.834, -13.844], [-5.276, -9.598, -13.852], [-6.87, 1.75, -13.818], [-10.452, -5.962, -13.823], [-7.227, -1.493, -13.798], [-1.757, -1.874, -13.793], [-4.63, -3.215, -13.743], [-7.848, -7.816, -13.79], [-7.563, -4.646, -13.734], [-4.937, -6.522, -13.729], [-2.098, -5.056, -13.71], [-5.996, -8.202, -11.721], [-3.805, -1.414, -11.741], [-6.249, -3.437, -11.737], [-8.682, -3.113, -11.652], [-2.186, -3.196, -11.656], [-5.744, 2.744, -11.626], [-7.764, 4.087, -11.662], [-8.451, -0.724, -11.618], [-7.726, -6.46, -11.602], [-3.209, -6.656, -11.557], [-3.669, -9.286, -11.56], [-3.846, -0.093, -9.734], [-5.712, 1.377, -9.701], [-1.982, 1.394, -9.683], [-0.082, -0.097, -9.634], [-9.539, -4.085, -9.614], [-3.802, -5.453, -9.6], [-7.717, 0.137, -9.586], [-5.794, -4.173, -9.573], [-7.699, -5.538, -9.469], [-1.962, -4.006, -9.479], [-7.702, -1.334, -7.735], [-3.874, -1.321, -7.709], [-5.784, -2.703, -7.726], [-5.757, 2.653, -7.707], [-5.764, -8.206, -7.697], [-9.611, -2.711, -7.706], [-3.855, -6.821, -7.7], [-7.656, 4.068, -7.666], [-1.946, -2.63, -7.63], [-7.693, -6.892, -7.604], [-5.768, -4.066, -5.788], [-5.79, 1.35, -5.755], [-1.934, -4.08, -5.768], [-5.764, -9.539, -5.765], [-9.599, -4.068, -5.776], [-3.863, 0.01, -5.77], [-7.686, -5.437, -5.759], [0.023, 0.011, -5.763], [-3.858, -5.448, -5.779], [-7.704, -0.008, -5.778], [-3.846, -1.36, -3.846], [-7.693, -6.8, -3.846], [-7.693, 4.08, -3.846], [-3.846, -6.8, -3.846], [-7.693, -1.36, -3.846], [-5.77, -8.159, -3.846], [-5.77, -2.72, -3.846], [-9.616, -2.72, -3.846], [-1.923, -2.72, -3.846], [-5.77, 2.72, -3.846], [-5.77, -9.519, -1.923], [-5.77, -4.08, -1.923], [-9.616, -4.08, -1.923], [-1.923, -4.08, -1.923], [-5.77, 1.36, -1.923], [-3.846, -5.44, -1.923], [-3.846, 0.0, -1.923], [-7.693, 0.0, -1.923], [0.0, 0.0, -1.923], [-7.693, -5.44, -1.923], [-3.846, -6.8, 0.0], [-3.846, -1.36, 0.0], [-7.693, -1.36, 0.0], [-7.693, 4.08, 0.0], [-7.693, -6.8, 0.0], [-1.923, -2.72, 0.0], [-5.77, -8.159, 0.0], [-5.77, 2.72, 0.0], [-9.616, -2.72, 0.0], [-5.77, -2.72, 0.0], [-1.923, -4.08, 1.923], [-5.77, -9.519, 1.923], [-5.77, 1.36, 1.923], [-9.616, -4.08, 1.923], [-5.77, -4.08, 1.923], [0.0, 0.0, 1.923], [-3.846, -5.44, 1.923], [-7.693, -5.44, 1.923], [-7.693, 0.0, 1.923], [-3.846, 0.0, 1.923], [-7.693, 4.08, 3.846], [-3.846, -6.8, 3.846], [-7.693, -6.8, 3.846], [-7.693, -1.36, 3.846], [-3.846, -1.36, 3.846], [-9.616, -2.72, 3.846], [-1.923, -2.72, 3.846], [-5.77, -2.72, 3.846], [-5.77, 2.72, 3.846], [-5.77, -8.159, 3.846], [-9.631, -4.088, 5.765], [-1.914, -4.05, 5.798], [-5.751, -4.077, 5.777], [-5.772, 1.342, 5.758], [-5.772, -9.531, 5.755], [-7.699, 0.0, 5.761], [-0.011, -0.008, 5.77], [-3.849, -0.024, 5.799], [-7.693, -5.421, 5.762], [-3.82, -5.417, 5.756], [-5.743, -8.065, 7.588], [-7.672, -1.422, 7.637], [-7.724, -6.829, 7.638], [-5.794, 2.714, 7.66], [-9.64, -2.701, 7.668], [-7.69, 4.09, 7.704], [-3.841, -6.724, 7.704], [-5.755, -2.748, 7.721], [-3.831, -1.364, 7.764], [-1.909, -2.724, 7.773], [-5.701, -9.384, 9.471], [-7.663, -0.04, 9.493], [-3.799, 0.195, 9.541], [-5.809, 1.413, 9.598], [-3.863, -10.846, 9.612], [-9.485, -3.988, 9.624], [-1.924, -4.147, 9.67], [-7.697, -5.608, 9.617], [-5.883, -4.128, 9.637], [-3.903, -5.449, 9.699], [-9.711, -5.629, 11.579], [-5.659, -8.475, 11.619], [-9.48, -2.673, 11.658], [-7.515, -0.934, 11.634], [-3.783, -6.78, 11.642], [-8.688, 2.096, 11.686], [-6.172, 2.598, 11.614], [-6.113, -2.971, 11.67], [-3.244, -0.485, 11.693], [-0.798, -0.981, 11.643], [-7.423, -6.813, 11.718], [-3.769, -2.778, 11.808], [-7.325, 0.973, 13.724], [-4.489, 2.413, 13.77], [-1.86, 0.57, 13.754], [-5.428, -7.148, 13.831], [-4.747, -0.872, 13.82], [-7.681, -2.23, 13.825], [-2.548, -5.855, 13.847], [-10.511, -3.568, 13.865], [-7.983, -5.366, 13.867], [-5.068, -3.965, 13.864], [-2.208, -2.638, 13.89], [-7.047, 4.178, 13.879], [-5.497, 0.852, 14.924], [-6.494, -8.668, 14.975], [-8.401, -0.537, 14.988], [-3.58, -7.311, 15.014], [-3.239, -4.175, 15.024], [-2.976, -0.946, 15.004], [-3.936, -10.502, 15.024], [-8.744, -3.698, 15.038], [-9.031, -6.876, 15.021], [-6.147, -5.495, 15.02], [-5.827, -2.36, 15.019], [-8.071, 2.626, 15.022], [-6.577, -0.685, 16.257], [-3.692, 0.702, 16.253], [-4.652, -8.819, 16.28], [-9.116, 1.132, 16.288], [-6.264, 2.483, 16.285], [-4.336, -5.668, 16.303], [-6.906, -3.847, 16.314], [-9.796, -5.217, 16.305], [-9.474, -2.04, 16.333], [-7.222, -7.019, 16.329], [-1.166, -1.107, 16.328], [-4.027, -2.498, 16.327], [-5.409, -7.163, 17.617], [-7.975, -5.352, 17.615], [-4.44, 2.355, 17.607], [-4.759, -0.807, 17.598], [-5.081, -3.993, 17.618], [-10.546, -3.539, 17.617], [-7.012, 4.158, 17.613], [-7.318, 0.988, 17.6], [-7.636, -2.173, 17.609], [-1.887, 0.548, 17.596], [-2.196, -2.636, 17.61], [-2.52, -5.802, 17.624], [-9.038, -6.861, 18.962], [-3.91, -10.485, 18.955], [-8.081, 2.657, 18.959], [-8.384, -0.521, 18.944], [-8.726, -3.68, 18.951], [-6.464, -8.685, 18.939], [-2.955, -0.971, 18.964], [-3.248, -4.117, 18.938], [-3.613, -7.311, 18.966], [-5.517, 0.862, 18.938], [-5.835, -2.33, 18.952], [-6.16, -5.496, 18.965], [-7.223, -7.006, 20.207], [-9.791, -5.195, 20.211], [-6.254, 2.513, 20.213], [-6.572, -0.655, 20.208], [-6.903, -3.833, 20.21], [-4.658, -8.826, 20.213], [-1.123, -1.112, 20.215], [-9.141, 1.15, 20.214], [-9.462, -2.02, 20.208], [-3.697, 0.704, 20.21], [-4.016, -2.471, 20.212], [-4.335, -5.646, 20.207], [-7.01, 4.163, 21.473], [-1.859, 0.551, 21.466], [-2.198, -2.599, 21.482], [-2.51, -5.796, 21.457], [-10.531, -3.528, 21.471], [-4.427, 2.375, 21.475], [-4.762, -0.81, 21.46], [-5.057, -3.983, 21.452], [-5.431, -7.172, 21.476], [-7.324, 1.007, 21.464], [-7.634, -2.168, 21.46], [-7.974, -5.335, 21.477], [-9.034, -6.842, 22.825], [-3.905, -10.483, 22.83], [-8.068, 2.674, 22.818], [-8.388, -0.5, 22.793], [-8.726, -3.684, 22.805], [-6.47, -8.66, 22.818], [-2.935, -0.961, 22.826], [-3.268, -4.133, 22.802], [-3.589, -7.302, 22.806], [-5.496, 0.87, 22.805], [-5.82, -2.319, 22.802], [-6.151, -5.494, 22.792]]}}, {"contact_face": "(111)", "contact_strains_percent": [-0.9, -2.9], "area_angstrom2": 83.7, "formula": "C50Nb64Si112", "electron_barrier_eV": 0.26, "hole_barrier_eV": 0.85, "interface_energy_J_per_m2": 0.64, "k_mesh": [6, 2, 1], "largest_force_eV_per_angstrom": 0.085, "relaxation_settled": true, "thickest_mixed_layer_angstrom": 0.4, "contact_atoms": 114, "contact_atoms_over_3.6_angstrom_from_the_semiconductors": 80, "structure_from_the_learned_potential": {"lattice_angstrom": [[0.0, 5.44, 0.0], [-15.386, 0.0, 0.0], [-4.054, -1.935, 42.69]], "species": ["Nb", "Nb", "Nb", "Nb", "Nb", "Nb", "Nb", "Nb", "Nb", "Nb", "C", "C", "C", "C", "C", "C", "C", "C", "C", "C", "Nb", "Nb", "Nb", "Nb", "Nb", "Nb", "Nb", "Nb", "Nb", "Nb", "Si", "Si", "Si", "Si", "Si", "Si", "Si", "Si", "Nb", "Nb", "Si", "Si", "Si", "Si", "Si", "Si", "Si", "Si", "Si", "Si", "Si", "Si", "Si", "Si", "Si", "Si", "Si", "Si", "Si", "Si", "Si", "Si", "Si", "Si", "Si", "Si", "Si", "Si", "Si", "Si", "Si", "Si", "Si", "Si", "Si", "Si", "Si", "Si", "Si", "Si", "Si", "Si", "Si", "Si", "Si", "Si", "Si", "Si", "Si", "Si", "Si", "Si", "Si", "Si", "Si", "Si", "Si", "Si", "Si", "Si", "Si", "Si", "Si", "Si", "Si", "Si", "Si", "Si", "Si", "Si", "Si", "Si", "Si", "Si", "Si", "Si", "Si", "Si", "Si", "Si", "Si", "Si", "Si", "Si", "Si", "Si", "Si", "Si", "Si", "Si", "Si", "Si", "Si", "Si", "Si", "Si", "Nb", "Nb", "Si", "Si", "Si", "Si", "Si", "Si", "Si", "Si", "Nb", "Nb", "Nb", "Nb", "Nb", "Nb", "Nb", "Nb", "Nb", "Nb", "C", "C", "C", "C", "C", "C", "C", "C", "C", "C", "Nb", "Nb", "Nb", "Nb", "Nb", "Nb", "Nb", "Nb", "Nb", "Nb", "C", "C", "C", "C", "C", "C", "C", "C", "C", "C", "Nb", "Nb", "Nb", "Nb", "Nb", "Nb", "Nb", "Nb", "Nb", "Nb", "C", "C", "C", "C", "C", "C", "C", "C", "C", "C", "Nb", "Nb", "Nb", "Nb", "Nb", "Nb", "Nb", "Nb", "Nb", "Nb", "C", "C", "C", "C", "C", "C", "C", "C", "C", "C"], "cartesian_positions_angstrom": [[-12.857, 4.3, -18.348], [-14.399, 1.592, -18.331], [-0.559, 4.311, -18.324], [-9.789, 4.316, -18.322], [-6.691, 4.322, -18.308], [-5.157, 1.595, -18.301], [-2.081, 1.605, -18.302], [-8.25, 1.605, -18.293], [-11.311, 1.592, -18.287], [-3.607, 4.325, -18.275], [-12.861, 2.505, -17.034], [-11.318, 5.214, -17.027], [-8.245, 5.226, -17.013], [-14.39, 5.188, -17.028], [-0.515, 2.532, -17.003], [-5.176, 5.224, -16.979], [-9.816, 2.506, -16.976], [-2.082, 5.228, -16.967], [-6.723, 2.52, -16.971], [-3.607, 2.506, -16.957], [-12.867, 0.674, -15.858], [-0.54, 0.697, -15.853], [-14.381, 3.415, -15.792], [-8.291, 3.431, -15.773], [-5.174, 3.396, -15.774], [-2.035, 3.404, -15.749], [-11.388, 3.432, -15.744], [-6.718, 0.695, -15.74], [-3.674, 0.707, -15.702], [-9.778, 0.677, -15.701], [-5.143, 1.716, -13.775], [-8.314, 5.119, -13.748], [-0.552, 4.665, -13.747], [-12.86, 2.154, -13.74], [-1.919, 1.383, -13.685], [-11.5, 5.454, -13.667], [-3.086, 4.658, -13.654], [-10.357, 2.168, -13.656], [-7.664, 2.292, -13.306], [-5.782, 4.551, -13.298], [-5.682, 2.426, -11.591], [-13.387, 2.854, -11.578], [-7.755, 4.383, -11.576], [-1.922, 2.513, -11.569], [-0.052, 3.966, -11.576], [-11.521, 4.311, -11.561], [-3.828, 3.93, -11.493], [-9.616, 2.892, -11.491], [-13.459, 1.403, -9.697], [-15.369, 5.415, -9.694], [-1.924, 1.267, -9.609], [-11.521, 0.109, -9.601], [-9.62, 1.468, -9.592], [-3.826, 5.349, -9.59], [-5.724, 1.3, -9.546], [-7.72, 0.079, -9.539], [-1.9, 2.688, -7.713], [-13.461, 2.73, -7.734], [-15.375, 4.082, -7.734], [-11.55, 4.123, -7.709], [-5.76, 2.724, -7.673], [-7.69, 4.088, -7.672], [-9.627, 2.772, -7.656], [-3.822, 4.039, -7.657], [-13.465, 1.376, -5.791], [-9.623, 1.366, -5.768], [-5.763, 1.354, -5.762], [-1.906, 1.356, -5.771], [-11.55, 0.012, -5.767], [-7.692, 0.013, -5.758], [-3.833, -0.0, -5.766], [0.009, -0.008, -5.788], [-11.539, 4.08, -3.846], [-7.693, 4.08, -3.846], [-3.846, 4.08, -3.846], [0.0, 4.08, -3.846], [-9.616, 2.72, -3.846], [-5.77, 2.72, -3.846], [-1.923, 2.72, -3.846], [-13.462, 2.72, -3.846], [-9.616, 1.36, -1.923], [-5.77, 1.36, -1.923], [-1.923, 1.36, -1.923], [-13.462, 1.36, -1.923], [-7.693, 0.0, -1.923], [-3.846, 0.0, -1.923], [0.0, 0.0, -1.923], [-11.539, 0.0, -1.923], [-7.693, 4.08, 0.0], [-3.846, 4.08, 0.0], [0.0, 4.08, 0.0], [-11.539, 4.08, 0.0], [-5.77, 2.72, 0.0], [-1.923, 2.72, 0.0], [-13.462, 2.72, 0.0], [-9.616, 2.72, 0.0], [-5.77, 1.36, 1.923], [-1.923, 1.36, 1.923], [-13.462, 1.36, 1.923], [-9.616, 1.36, 1.923], [-3.846, 0.0, 1.923], [0.0, 0.0, 1.923], [-11.539, 0.0, 1.923], [-7.693, 0.0, 1.923], [-3.846, 4.08, 3.846], [0.0, 4.08, 3.846], [-11.539, 4.08, 3.846], [-7.693, 4.08, 3.846], [-1.923, 2.72, 3.846], [-13.462, 2.72, 3.846], [-9.616, 2.72, 3.846], [-5.77, 2.72, 3.846], [-1.922, 1.38, 5.77], [-13.455, 1.376, 5.784], [-9.63, 1.35, 5.79], [-5.778, 1.321, 5.741], [-0.0, 0.036, 5.749], [-11.539, -0.016, 5.798], [-7.714, -0.028, 5.784], [-3.841, 0.009, 5.749], [-7.709, 3.955, 7.653], [-3.844, 4.064, 7.645], [-1.891, 2.788, 7.661], [-13.489, 2.8, 7.67], [-5.767, 2.661, 7.654], [-15.387, 4.17, 7.69], [-11.548, 4.076, 7.756], [-9.642, 2.639, 7.776], [-5.818, 1.238, 9.56], [-3.784, 5.403, 9.582], [-7.704, 5.16, 9.625], [-15.394, 0.135, 9.591], [-13.498, 1.52, 9.602], [-1.894, 1.528, 9.629], [-9.598, 1.154, 9.66], [-11.658, 0.032, 9.667], [-5.608, 4.475, 11.384], [-3.928, 1.986, 11.389], [-14.948, 4.711, 11.696], [-13.587, 2.6, 11.732], [-1.49, 2.6, 11.77], [-6.479, 1.719, 11.806], [-3.066, 4.815, 11.792], [-8.038, 3.957, 11.827], [-12.322, 4.747, 11.81], [-9.134, 1.755, 11.846], [-1.575, 0.518, 13.705], [-7.705, 0.473, 13.771], [-4.657, 0.503, 13.785], [-13.797, 0.519, 13.773], [-15.361, 3.188, 13.8], [-10.735, 0.511, 13.86], [-3.093, 3.23, 13.863], [-6.181, 3.226, 13.904], [-12.27, 3.233, 13.918], [-9.239, 3.224, 13.98], [-15.38, 1.38, 14.984], [-1.517, 4.161, 15.001], [-3.061, 1.387, 15.012], [-13.814, 4.141, 15.037], [-12.269, 1.384, 15.05], [-4.625, 4.136, 15.073], [-6.16, 1.391, 15.082], [-10.759, 4.176, 15.118], [-9.218, 1.397, 15.116], [-7.692, 4.142, 15.145], [-15.362, 5.052, 16.311], [-1.498, 2.312, 16.333], [-13.839, 2.302, 16.349], [-3.05, 5.056, 16.349], [-4.575, 2.293, 16.381], [-7.68, 2.296, 16.396], [-12.307, 5.055, 16.391], [-6.137, 5.047, 16.401], [-9.215, 5.066, 16.412], [-10.771, 2.316, 16.415], [-7.674, 0.513, 17.754], [-6.127, 3.223, 17.721], [-10.766, 0.52, 17.746], [-9.217, 3.229, 17.739], [-13.846, 0.521, 17.719], [-12.313, 3.233, 17.721], [-1.515, 0.522, 17.694], [-15.369, 3.24, 17.686], [-4.586, 0.515, 17.726], [-3.048, 3.233, 17.693], [-10.762, 4.146, 19.067], [-9.22, 1.431, 19.081], [-13.845, 4.155, 19.049], [-12.307, 1.438, 19.069], [-1.519, 4.154, 19.03], [-15.376, 1.443, 19.047], [-4.588, 4.153, 19.044], [-3.048, 1.44, 19.046], [-7.67, 4.15, 19.073], [-6.127, 1.436, 19.066], [-9.22, 5.055, 20.386], [-7.68, 2.342, 20.387], [-12.294, 5.064, 20.382], [-10.757, 2.347, 20.392], [-15.372, 5.073, 20.372], [-13.833, 2.352, 20.381], [-3.058, 5.07, 20.368], [-1.521, 2.361, 20.372], [-6.132, 5.062, 20.378], [-4.593, 2.354, 20.376], [-12.296, 3.266, 21.711], [-10.751, 0.548, 21.711], [-15.365, 3.268, 21.689], [-13.827, 0.549, 21.696], [-3.057, 3.274, 21.69], [-1.521, 0.553, 21.676], [-6.142, 3.266, 21.7], [-4.603, 0.55, 21.689], [-9.214, 3.27, 21.724], [-7.682, 0.543, 21.706], [-10.76, 4.187, 23.053], [-9.209, 1.46, 23.052], [-13.832, 4.183, 23.042], [-12.289, 1.459, 23.044], [-1.517, 4.186, 23.025], [-15.369, 1.452, 23.026], [-4.604, 4.18, 23.026], [-3.066, 1.457, 23.023], [-7.674, 4.18, 23.054], [-6.147, 1.459, 23.035]]}, "structure_relaxed_in_r2scan": {"lattice_angstrom": [[0.0, 5.44, 0.0], [-15.386, 0.0, 0.0], [-4.046, -1.958, 42.61]], "species": ["Nb", "Nb", "Nb", "Nb", "Nb", "Nb", "Nb", "Nb", "Nb", "Nb", "C", "C", "C", "C", "C", "C", "C", "C", "C", "C", "Nb", "Nb", "Nb", "Nb", "Nb", "Nb", "Nb", "Nb", "Nb", "Nb", "Si", "Si", "Si", "Si", "Si", "Si", "Si", "Si", "Nb", "Nb", "Si", "Si", "Si", "Si", "Si", "Si", "Si", "Si", "Si", "Si", "Si", "Si", "Si", "Si", "Si", "Si", "Si", "Si", "Si", "Si", "Si", "Si", "Si", "Si", "Si", "Si", "Si", "Si", "Si", "Si", "Si", "Si", "Si", "Si", "Si", "Si", "Si", "Si", "Si", "Si", "Si", "Si", "Si", "Si", "Si", "Si", "Si", "Si", "Si", "Si", "Si", "Si", "Si", "Si", "Si", "Si", "Si", "Si", "Si", "Si", "Si", "Si", "Si", "Si", "Si", "Si", "Si", "Si", "Si", "Si", "Si", "Si", "Si", "Si", "Si", "Si", "Si", "Si", "Si", "Si", "Si", "Si", "Si", "Si", "Si", "Si", "Si", "Si", "Si", "Si", "Si", "Si", "Si", "Si", "Si", "Si", "Nb", "Nb", "Si", "Si", "Si", "Si", "Si", "Si", "Si", "Si", "Nb", "Nb", "Nb", "Nb", "Nb", "Nb", "Nb", "Nb", "Nb", "Nb", "C", "C", "C", "C", "C", "C", "C", "C", "C", "C", "Nb", "Nb", "Nb", "Nb", "Nb", "Nb", "Nb", "Nb", "Nb", "Nb", "C", "C", "C", "C", "C", "C", "C", "C", "C", "C", "Nb", "Nb", "Nb", "Nb", "Nb", "Nb", "Nb", "Nb", "Nb", "Nb", "C", "C", "C", "C", "C", "C", "C", "C", "C", "C", "Nb", "Nb", "Nb", "Nb", "Nb", "Nb", "Nb", "Nb", "Nb", "Nb", "C", "C", "C", "C", "C", "C", "C", "C", "C", "C"], "cartesian_positions_angstrom": [[-12.844, 4.312, -18.324], [-14.38, 1.588, -18.328], [-0.528, 4.311, -18.32], [-9.782, 4.333, -18.315], [-6.685, 4.328, -18.328], [-5.143, 1.595, -18.31], [-2.071, 1.608, -18.304], [-8.24, 1.603, -18.307], [-11.293, 1.607, -18.321], [-3.589, 4.336, -18.287], [-12.837, 2.498, -17.022], [-11.31, 5.212, -17.025], [-8.235, 5.254, -17.022], [-14.372, 5.207, -17.014], [-0.515, 2.528, -16.996], [-5.155, 5.229, -17.001], [-9.786, 2.519, -16.987], [-2.053, 5.236, -16.993], [-6.69, 2.53, -17.016], [-3.599, 2.516, -16.976], [-12.835, 0.682, -15.861], [-0.527, 0.701, -15.86], [-14.381, 3.417, -15.799], [-8.236, 3.446, -15.815], [-5.164, 3.404, -15.8], [-2.049, 3.417, -15.757], [-11.338, 3.384, -15.754], [-6.702, 0.707, -15.772], [-3.636, 0.694, -15.743], [-9.803, 0.697, -15.739], [-5.152, 1.714, -13.769], [-8.315, 5.106, -13.746], [-0.489, 4.619, -13.767], [-12.973, 2.188, -13.747], [-1.871, 1.35, -13.654], [-11.586, 5.461, -13.616], [-3.041, 4.713, -13.628], [-10.427, 2.089, -13.6], [-7.682, 2.32, -13.38], [-5.782, 4.552, -13.37], [-5.672, 2.468, -11.636], [-13.409, 2.826, -11.547], [-7.789, 4.334, -11.618], [-1.93, 2.535, -11.564], [-0.054, 3.979, -11.561], [-11.532, 4.27, -11.54], [-3.816, 3.989, -11.499], [-9.642, 2.82, -11.48], [-13.466, 1.388, -9.671], [-15.377, 5.419, -9.686], [-1.927, 1.287, -9.598], [-11.53, 0.086, -9.582], [-9.621, 1.433, -9.577], [-3.832, 5.371, -9.592], [-5.736, 1.321, -9.591], [-7.713, 0.054, -9.583], [-1.901, 2.705, -7.709], [-13.457, 2.736, -7.727], [-15.374, 4.088, -7.729], [-11.544, 4.117, -7.693], [-5.763, 2.724, -7.694], [-7.688, 4.09, -7.688], [-9.623, 2.764, -7.658], [-3.829, 4.051, -7.664], [-13.47, 1.38, -5.792], [-9.616, 1.364, -5.768], [-5.762, 1.359, -5.771], [-1.908, 1.36, -5.774], [-11.551, 0.019, -5.76], [-7.687, 0.01, -5.764], [-3.835, 0.001, -5.765], [0.008, -0.006, -5.784], [-11.539, 4.08, -3.846], [-7.693, 4.08, -3.846], [-3.846, 4.08, -3.846], [0.0, 4.08, -3.846], [-9.616, 2.72, -3.846], [-5.77, 2.72, -3.846], [-1.923, 2.72, -3.846], [-13.462, 2.72, -3.846], [-9.616, 1.36, -1.923], [-5.77, 1.36, -1.923], [-1.923, 1.36, -1.923], [-13.462, 1.36, -1.923], [-7.693, 0.0, -1.923], [-3.846, 0.0, -1.923], [0.0, 0.0, -1.923], [-11.539, 0.0, -1.923], [-7.693, 4.08, 0.0], [-3.846, 4.08, 0.0], [0.0, 4.08, 0.0], [-11.539, 4.08, 0.0], [-5.77, 2.72, 0.0], [-1.923, 2.72, 0.0], [-13.462, 2.72, 0.0], [-9.616, 2.72, 0.0], [-5.77, 1.36, 1.923], [-1.923, 1.36, 1.923], [-13.462, 1.36, 1.923], [-9.616, 1.36, 1.923], [-3.846, 0.0, 1.923], [0.0, 0.0, 1.923], [-11.539, 0.0, 1.923], [-7.693, 0.0, 1.923], [-3.846, 4.08, 3.846], [0.0, 4.08, 3.846], [-11.539, 4.08, 3.846], [-7.693, 4.08, 3.846], [-1.923, 2.72, 3.846], [-13.462, 2.72, 3.846], [-9.616, 2.72, 3.846], [-5.77, 2.72, 3.846], [-1.922, 1.374, 5.777], [-13.458, 1.378, 5.779], [-9.632, 1.344, 5.779], [-5.768, 1.333, 5.746], [0.003, 0.032, 5.753], [-11.544, -0.014, 5.794], [-7.701, -0.02, 5.781], [-3.84, -0.001, 5.759], [-7.706, 3.962, 7.642], [-3.834, 4.071, 7.676], [-1.886, 2.776, 7.681], [-13.487, 2.792, 7.671], [-5.767, 2.656, 7.684], [-15.386, 4.165, 7.691], [-11.55, 4.082, 7.743], [-9.646, 2.659, 7.74], [-5.811, 1.236, 9.588], [-3.809, 5.397, 9.619], [-7.764, 5.165, 9.615], [-15.397, 0.104, 9.611], [-13.492, 1.498, 9.6], [-1.859, 1.565, 9.687], [-9.604, 1.209, 9.627], [-11.639, 0.035, 9.649], [-5.62, 4.518, 11.437], [-3.99, 1.97, 11.441], [-14.78, 4.658, 11.677], [-13.514, 2.614, 11.71], [-1.498, 2.617, 11.766], [-6.57, 1.869, 11.761], [-3.112, 4.802, 11.822], [-8.096, 4.046, 11.742], [-12.235, 4.769, 11.816], [-9.191, 1.784, 11.83], [-1.572, 0.529, 13.774], [-7.679, 0.528, 13.793], [-4.623, 0.499, 13.874], [-13.78, 0.507, 13.803], [-15.342, 3.198, 13.802], [-10.713, 0.505, 13.868], [-3.08, 3.217, 13.893], [-6.155, 3.233, 13.932], [-12.25, 3.227, 13.934], [-9.19, 3.232, 13.974], [-15.357, 1.381, 15.005], [-1.5, 4.149, 15.015], [-3.037, 1.393, 15.061], [-13.782, 4.146, 15.05], [-12.246, 1.396, 15.06], [-4.594, 4.134, 15.109], [-6.134, 1.395, 15.102], [-10.725, 4.167, 15.096], [-9.192, 1.414, 15.115], [-7.664, 4.15, 15.128], [-15.334, 5.033, 16.32], [-1.486, 2.31, 16.362], [-13.819, 2.319, 16.35], [-3.033, 5.048, 16.388], [-4.566, 2.314, 16.407], [-7.657, 2.308, 16.425], [-12.265, 5.062, 16.393], [-6.131, 5.041, 16.41], [-9.192, 5.059, 16.402], [-10.74, 2.333, 16.402], [-7.66, 0.52, 17.737], [-6.116, 3.235, 17.725], [-10.741, 0.522, 17.724], [-9.202, 3.241, 17.729], [-13.818, 0.525, 17.691], [-12.284, 3.24, 17.705], [-1.492, 0.521, 17.68], [-15.348, 3.244, 17.678], [-4.573, 0.508, 17.711], [-3.034, 3.227, 17.697], [-10.737, 4.151, 19.079], [-9.204, 1.435, 19.08], [-13.82, 4.156, 19.047], [-12.278, 1.436, 19.076], [-1.508, 4.149, 19.038], [-15.363, 1.429, 19.044], [-4.574, 4.149, 19.062], [-3.041, 1.428, 19.062], [-7.655, 4.151, 19.086], [-6.109, 1.436, 19.074], [-9.194, 5.063, 20.35], [-7.658, 2.339, 20.351], [-12.283, 5.065, 20.334], [-10.74, 2.343, 20.346], [-15.352, 5.066, 20.33], [-13.818, 2.345, 20.335], [-3.038, 5.062, 20.335], [-1.495, 2.346, 20.33], [-6.118, 5.059, 20.35], [-4.581, 2.342, 20.344], [-12.273, 3.263, 21.618], [-10.739, 0.537, 21.622], [-15.347, 3.252, 21.607], [-13.806, 0.532, 21.613], [-3.039, 3.252, 21.596], [-1.503, 0.528, 21.603], [-6.119, 3.249, 21.628], [-4.581, 0.526, 21.617], [-9.209, 3.261, 21.631], [-7.666, 0.532, 21.63], [-10.738, 4.181, 22.984], [-9.192, 1.448, 22.987], [-13.813, 4.167, 22.971], [-12.276, 1.452, 22.978], [-1.504, 4.162, 22.964], [-15.349, 1.445, 22.961], [-4.578, 4.165, 22.969], [-3.042, 1.445, 22.965], [-7.656, 4.165, 22.986], [-6.119, 1.439, 22.98]]}}, {"contact_face": "(110)", "contact_strains_percent": [-0.9, -0.9], "area_angstrom2": 41.8, "formula": "C18Nb24Si52", "electron_barrier_eV": 0.5, "hole_barrier_eV": 0.62, "interface_energy_J_per_m2": 0.85, "rough_electron_barriers_at_the_semiconductors_upper_and_lower_faces_from_the_field_in_its_middle_eV": [0.34, 0.67], "k_mesh": [6, 4, 1], "largest_force_eV_per_angstrom": 0.075, "relaxation_settled": true, "thickest_mixed_layer_angstrom": 0.0, "contact_atoms": 42, "contact_atoms_over_3.6_angstrom_from_the_semiconductors": 24, "structure_from_the_learned_potential": {"lattice_angstrom": [[0.0, 5.44, 0.0], [-7.693, 0.0, 0.0], [1.215, -0.607, 36.679]], "species": ["C", "C", "C", "Nb", "Nb", "Nb", "Nb", "Nb", "C", "Nb", "C", "C", "Nb", "Nb", "Nb", "Si", "Si", "Si", "Si", "Si", "Si", "Si", "Si", "Si", "Si", "Si", "Si", "Si", "Si", "Si", "Si", "Si", "Si", "Si", "Si", "Si", "Si", "Si", "Si", "Si", "Si", "Si", "Si", "Si", "Si", "Si", "Si", "Si", "Si", "Si", "Si", "Si", "Si", "Si", "Si", "Si", "Si", "Si", "Si", "Si", "Si", "Si", "Si", "Si", "Si", "Si", "Si", "Nb", "Nb", "Nb", "C", "C", "C", "Nb", "Nb", "Nb", "Nb", "Nb", "Nb", "C", "C", "C", "Nb", "Nb", "Nb", "C", "C", "C", "Nb", "Nb", "Nb", "C", "C", "C"], "cartesian_positions_angstrom": [[-0.47, 2.407, -16.484], [-3.043, 0.583, -16.458], [-5.584, 4.218, -16.461], [-1.77, 4.222, -16.433], [-6.86, 0.614, -16.413], [-4.304, 2.386, -16.394], [-6.845, 3.347, -14.989], [-1.728, 1.521, -14.956], [-0.497, 5.115, -14.916], [-4.317, 5.102, -14.869], [-3.044, 3.292, -14.85], [-5.594, 1.498, -14.799], [-1.759, 4.24, -13.426], [-7.02, 0.631, -13.406], [-4.246, 2.284, -13.343], [-5.6, 4.228, -12.56], [-1.37, 1.954, -12.127], [-3.545, 5.423, -12.07], [-6.337, 2.251, -11.492], [-0.051, 4.228, -11.456], [-1.846, 1.371, -9.748], [-3.843, 0.118, -9.7], [-5.813, 1.338, -9.447], [-0.014, 5.393, -9.437], [-1.924, 2.713, -7.781], [-3.825, 4.102, -7.801], [-5.759, 2.762, -7.622], [-0.018, 4.047, -7.575], [-5.743, 1.35, -5.749], [-1.941, 1.38, -5.807], [-3.829, -0.024, -5.807], [-0.011, 0.032, -5.732], [-3.846, 4.08, -3.846], [0.0, 4.08, -3.846], [-1.923, 2.72, -3.846], [-5.77, 2.72, -3.846], [-1.923, 1.36, -1.923], [-5.77, 1.36, -1.923], [0.0, 0.0, -1.923], [-3.846, 0.0, -1.923], [0.0, 4.08, 0.0], [-3.846, 4.08, 0.0], [-5.77, 2.72, 0.0], [-1.923, 2.72, 0.0], [-5.77, 1.36, 1.923], [-1.923, 1.36, 1.923], [-3.846, 0.0, 1.923], [0.0, 0.0, 1.923], [-3.846, 4.08, 3.846], [0.0, 4.08, 3.846], [-1.923, 2.72, 3.846], [-5.77, 2.72, 3.846], [-1.928, 1.359, 5.767], [-5.77, 1.348, 5.763], [-0.005, 0.007, 5.758], [-3.849, -0.014, 5.792], [-5.784, 2.724, 7.666], [-7.7, 4.082, 7.679], [-1.921, 2.725, 7.684], [-3.861, 4.045, 7.719], [-7.647, 0.052, 9.564], [-1.982, 1.273, 9.543], [-3.863, 5.337, 9.67], [-5.691, 1.535, 9.69], [-0.104, 3.767, 11.253], [-5.673, 5.171, 11.368], [-2.433, 2.462, 11.469], [-5.619, 2.582, 12.215], [-0.499, 0.855, 12.254], [-3.244, 4.662, 12.297], [-1.812, 0.004, 13.726], [-6.948, 1.792, 13.741], [-4.385, 3.606, 13.777], [-0.539, 3.622, 13.837], [-3.07, 1.838, 13.934], [-5.664, 5.414, 13.95], [-5.668, 2.706, 15.321], [-0.529, 0.897, 15.335], [-3.074, 4.544, 15.352], [-6.98, 4.494, 15.405], [-1.812, 2.712, 15.406], [-4.386, 0.894, 15.423], [-3.113, 1.797, 17.012], [-0.553, 3.603, 16.992], [-5.684, -0.029, 17.009], [-4.381, 3.615, 16.978], [-1.814, 5.429, 16.992], [-6.946, 1.798, 16.991], [-3.114, 4.514, 18.631], [-0.541, 0.888, 18.599], [-5.663, 2.708, 18.606], [-4.383, 0.892, 18.609], [-1.833, 2.693, 18.615], [-6.948, 4.515, 18.622]]}, "structure_relaxed_in_r2scan": {"lattice_angstrom": [[0.0, 5.44, 0.0], [-7.693, 0.0, 0.0], [1.26, -0.556, 36.721]], "species": ["C", "C", "C", "Nb", "Nb", "Nb", "Nb", "Nb", "C", "Nb", "C", "C", "Nb", "Nb", "Nb", "Si", "Si", "Si", "Si", "Si", "Si", "Si", "Si", "Si", "Si", "Si", "Si", "Si", "Si", "Si", "Si", "Si", "Si", "Si", "Si", "Si", "Si", "Si", "Si", "Si", "Si", "Si", "Si", "Si", "Si", "Si", "Si", "Si", "Si", "Si", "Si", "Si", "Si", "Si", "Si", "Si", "Si", "Si", "Si", "Si", "Si", "Si", "Si", "Si", "Si", "Si", "Si", "Nb", "Nb", "Nb", "C", "C", "C", "Nb", "Nb", "Nb", "Nb", "Nb", "Nb", "C", "C", "C", "Nb", "Nb", "Nb", "C", "C", "C", "Nb", "Nb", "Nb", "C", "C", "C"], "cartesian_positions_angstrom": [[-0.496, 2.39, -16.479], [-3.056, 0.576, -16.462], [-5.609, 4.215, -16.47], [-1.753, 4.212, -16.458], [-6.89, 0.606, -16.434], [-4.324, 2.395, -16.441], [-6.854, 3.335, -15.026], [-1.754, 1.522, -14.975], [-0.515, 5.112, -14.906], [-4.31, 5.102, -14.937], [-3.061, 3.282, -14.892], [-5.61, 1.497, -14.858], [-1.772, 4.222, -13.442], [-7.01, 0.608, -13.416], [-4.318, 2.267, -13.384], [-5.598, 4.222, -12.584], [-1.242, 2.007, -12.096], [-3.487, 5.548, -12.098], [-6.319, 2.254, -11.475], [-0.051, 4.244, -11.456], [-1.84, 1.39, -9.745], [-3.852, 0.104, -9.721], [-5.823, 1.327, -9.424], [-0.026, 5.383, -9.421], [-1.928, 2.704, -7.763], [-3.82, 4.102, -7.803], [-5.757, 2.767, -7.615], [-0.025, 4.036, -7.566], [-5.743, 1.349, -5.75], [-1.949, 1.369, -5.8], [-3.834, -0.03, -5.808], [-0.012, 0.032, -5.73], [-3.846, 4.08, -3.846], [0.0, 4.08, -3.846], [-1.923, 2.72, -3.846], [-5.77, 2.72, -3.846], [-1.923, 1.36, -1.923], [-5.77, 1.36, -1.923], [0.0, 0.0, -1.923], [-3.846, 0.0, -1.923], [0.0, 4.08, 0.0], [-3.846, 4.08, 0.0], [-5.77, 2.72, 0.0], [-1.923, 2.72, 0.0], [-5.77, 1.36, 1.923], [-1.923, 1.36, 1.923], [-3.846, 0.0, 1.923], [0.0, 0.0, 1.923], [-3.846, 4.08, 3.846], [0.0, 4.08, 3.846], [-1.923, 2.72, 3.846], [-5.77, 2.72, 3.846], [-1.928, 1.367, 5.774], [-5.771, 1.348, 5.765], [-0.008, 0.008, 5.755], [-3.842, -0.007, 5.789], [-5.772, 2.728, 7.661], [-7.694, 4.08, 7.663], [-1.927, 2.732, 7.699], [-3.864, 4.068, 7.719], [-7.685, 0.061, 9.533], [-2.008, 1.286, 9.571], [-3.899, 5.364, 9.675], [-5.79, 1.564, 9.713], [0.06, 3.859, 11.277], [-5.479, 5.356, 11.482], [-2.199, 2.575, 11.492], [-5.659, 2.638, 12.268], [-0.454, 0.849, 12.32], [-3.182, 4.623, 12.377], [-1.786, 0.044, 13.801], [-6.919, 1.829, 13.803], [-4.362, 3.633, 13.832], [-0.504, 3.652, 13.899], [-3.03, 1.889, 13.972], [-5.622, 5.464, 14.045], [-5.61, 2.747, 15.399], [-0.501, 0.944, 15.388], [-3.037, 4.594, 15.415], [-6.948, 4.534, 15.444], [-1.787, 2.751, 15.431], [-4.341, 0.942, 15.448], [-3.094, 1.829, 17.031], [-0.529, 3.632, 17.007], [-5.652, 0.02, 17.047], [-4.356, 3.653, 17.051], [-1.788, 5.468, 17.061], [-6.923, 1.836, 17.056], [-3.1, 4.538, 18.665], [-0.517, 0.931, 18.647], [-5.643, 2.744, 18.662], [-4.354, 0.93, 18.628], [-1.794, 2.743, 18.628], [-6.922, 4.564, 18.627]]}}], "notes_on_the_results": {"notes": ["the search could add or remove atoms at the chemical potentials given, as if from a reservoir, and the interface energy includes what that gained; had the two crystals been their only source, with pure elements left over, the same cells would give 1.56 J/m², or less if those elements reacted in turn"]}, "run_times": ["structure search with the learned potential PET-MAD, 9 runs (94 to 265 atoms): 414 to 1,618 s each on 16 vCPUs (AMD EPYC, Intel Xeon).", "r²SCAN relaxation in our DFT code, 3 runs (94 to 265 atoms): 134 to 767 s each on 16 vCPUs (AMD EPYC, Intel Xeon).", "r²SCAN single point in our DFT code (265 atoms): 403 s on 60 vCPUs (Intel Xeon).", "r²SCAN single point in our DFT code, 2 runs (94 to 226 atoms): 58 to 211 s each on 16 vCPUs (AMD EPYC)."]}